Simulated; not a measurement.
{"formula": "SrCa2MoO6", "space_group": "P2_1/c", "property": "spin–orbit splittings at the band edges", "method": {"name": "r²SCAN with spin–orbit coupling", "program": "dft", "known_error": "In our tests on 11 semiconductors with no atom heavier than tellurium, r²SCAN's split-off energies were typically 5% under the measured ones (in Carrier and Wei, arXiv:cond-mat/0403409), while its gaps are usually too narrow, and its spin splittings have had only one test against measurement (Sakano et al., arXiv:1205.3005)."}, "notes": ["The bands, and so the gap, were made self-consistent with spin–orbit coupling, with no atom moved.", "The crystal has an inversion, which with time reversal keeps every level twofold, so no band's spins are split.", "Coordinates of k are in the reciprocal axes of the conventional cell.", "The remaining notes are on the crystal's structure and ground state.", "The gap in r²SCAN is typically 20 to 30% too narrow, by our tests."], "structure": {"cell": {"a": 5.567, "b": 6.001, "c": 9.801, "beta": 123.67}, "sites": [["Sr", "2a", 0, 0, 0], ["Ca", "4e", 0.2177, 0.05, 0.7287], ["Mo", "2d", 0.5, 0, 0.5], ["O", "4e", 0.1728, 0.1587, 0.4628], ["O", "4e", 0.2546, 0.7384, 0.4053], ["O", "4e", 0.41, 0.0877, 0.2866]], "relaxed_in": "r²SCAN", "starting_structure": "a calculated one from the Alexandria database"}, "values": {"r²SCAN_gap_without_the_coupling_eV": 2.69, "r²SCAN_gap_with_the_coupling_eV": 2.68, "valence_top_at": "zone-boundary point k = (0.5, 0, 0)", "conduction_bottom_at": "Γ", "valence_spin_splitting_meV": 0, "valence_spin_splitting_coefficient_α_eV_Å": 0, "conduction_spin_splitting_meV": 0, "conduction_spin_splitting_coefficient_α_eV_Å": 0}, "ground_state": {"method": "r²SCAN", "program": "dft", "energy_above_hull_meV_per_atom": 84, "magnetic_order": "none"}, "notes_on_the_results": {"notes": ["Without the coupling, neither edge is a threefold level that lies clear of the other bands, so no split-off energy is given."]}, "run_times": {"this_property": ["r²SCAN+SOC single point with band energies (20 atoms, 36 k-points, with a search for the band edges over many further k-points): 14 s on 16 vCPUs (AMD EPYC)."]}}